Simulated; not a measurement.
{"formula": "LaSb3Se6", "space_group": "P2_1/m", "property": "relaxed structure and formation energy", "method": {"name": "r²SCAN+rVV10", "program": "dft", "known_error": "On crystals of molecules or chains in our tests, it missed measured formation enthalpies by 0.07 eV per atom and volumes by 3% on average. Its competing phases and elements may have used any of our builds. Put on one zero, their energies agreed within 0.13 meV per atom in nine of ten, but about one magnetic run in fifty ended in another state."}, "notes": ["A learned potential took the relaxation's first steps, and DFT finished it. No distortion of lower symmetry was looked for, except any that an order of spins or orbitals brings, so the crystal may be unstable against one.", "The values with spin–orbit coupling rest on a further run, with no atom moved. All the others leave it out.", "The hull is built from a list of measured and predicted phases of these elements, in the same method. Most of those were relaxed by a learned potential and then loosely by DFT, which in a few left the potential's cell as it was.", "A label such as Sb1 counts that element's sites, in the structure's order.", "The formation energy is relative to double hcp La, rhombohedral Sb and trigonal Se.", "Our list of phases has no other structure of this formula, so none was compared.", "Without spin–orbit coupling, a narrow gap in r²SCAN+rVV10 of a compound of Sb, Te, Hg or Tl can be too wide as well as too narrow."], "values": {"formation_energy_eV_per_atom": -0.797, "energy_above_hull_meV_per_atom": 10, "cohesive_energy_eV_per_atom": 3.68, "band_gap_eV": 0.87, "gap_is_direct": false, "least_direct_gap_eV": 0.97, "density_g_per_cm3": 5.64, "volume_Å3_per_atom": 28.8, "magnetic_order": "none", "formation_energy_with_spin_orbit_eV_per_atom": -0.791, "band_gap_with_spin_orbit_eV": 0.8, "least_direct_gap_with_spin_orbit_eV": 0.9, "dimensions_of_bonding": 1, "is_polar": false, "nearest_neighbours_Å": {"Sb–Se": 2.61, "La–Se": 3.03}, "neighbours": {"La": "8 Se at 3.03 to 3.19 Å", "Sb1 and Sb2": "6 Se (3 at 2.63 to 2.70 and 3 at 3.18 to 3.24 Å)", "Sb3": "6 Se (5 at 2.61 to 3.00 and 1 at 3.41 Å) [1 more Se at 3.81 Å]", "Se1": "3 Sb (1 at 2.70 and 2 at 2.81 Å)", "Se2": "3 Sb (2 at 2.69 and 1 at 3.41 Å, the nearest two 98° apart) and 1 La at 3.19 Å", "Se3": "4 Sb (2 at 2.70, 1 at 3.20 and 1 at 3.22 Å, the nearest two 97° apart)", "Se4": "3 Sb (1 at 2.63 and 2 at 3.24 Å) and 2 La at 3.11 Å", "Se5": "3 Sb (1 at 2.61 and 2 at 3.18 Å) and 2 La at 3.13 Å", "Se6": "2 Sb at 3.00 Å and 3 La (2 at 3.03 and 1 at 3.10 Å)"}, "lowest_mixture_of_other_formulas": [{"formula": "Sb2Se3", "space_group": "Pnma", "share_of_atoms": 0.683, "formation_energy_eV_per_atom": -0.289, "structure_is_from": "the Materials Project"}, {"formula": "La10Se19", "space_group": "P4_2/n", "share_of_atoms": 0.29, "formation_energy_eV_per_atom": -2.102, "structure_is_from": "the Materials Project"}, {"formula": "Sb", "share_of_atoms": 0.027}], "energy_above_that_mixture_meV_per_atom": 10}, "structure": {"cell": {"a": 12.134, "b": 4.048, "c": 12.12, "beta": 104.7}, "sites": [["La", "2e", 0.1874, 0.25, 0.0328], ["Sb", "2e", 0.3384, 0.25, 0.4347], ["Sb", "2e", 0.5984, 0.25, 0.1517], ["Sb", "2e", 0.9625, 0.25, 0.6946], ["Se", "2e", 0.1252, 0.25, 0.4639], ["Se", "2e", 0.2521, 0.25, 0.7936], ["Se", "2e", 0.5982, 0.25, 0.4157], ["Se", "2e", 0.6133, 0.25, 0.9392], ["Se", "2e", 0.776, 0.25, 0.7639], ["Se", "2e", 0.9669, 0.25, 0.1176]], "relaxed_in": "r²SCAN+rVV10", "before_relaxation": {"source": "a calculated one from the Open Quantum Materials Database", "space_group": "P2_1/m", "cell": {"a": 12.243, "b": 4.094, "c": 12.419, "beta": 106.69}, "sites": [["La", "2e", 0.1896, 0.25, 0.0349], ["Sb", "2e", 0.3409, 0.25, 0.4362], ["Sb", "2e", 0.6032, 0.25, 0.1493], ["Sb", "2e", 0.9577, 0.25, 0.703], ["Se", "2e", 0.1248, 0.25, 0.4561], ["Se", "2e", 0.2445, 0.25, 0.7984], ["Se", "2e", 0.5939, 0.25, 0.4133], ["Se", "2e", 0.61, 0.25, 0.9376], ["Se", "2e", 0.7678, 0.25, 0.7644], ["Se", "2e", 0.9694, 0.25, 0.1116]]}}, "notes_on_the_results": {"notes": ["Through its 8 Se, La shares faces with 2 La and 1 Sb, edges with 2 La and 6 Sb, and corners with 6 Sb. Through its 6 Se, Sb1 shares edges with 1 La and 6 Sb, and corners with 2 La and 3 Sb (Sb–Se–Sb 109 to 127°). Through its 6 Se, Sb2 shares edges with 3 La and 4 Sb, and corners with 2 La and 5 Sb (Sb–Se–Sb 109 to 131°). Through its 6 Se, Sb3 shares a face with 1 La, edges with 2 La and 4 Sb, and corners with 2 La and 2 Sb (Sb–Se–Sb 131°).", "The strongest bonds, judged by their lengths, form chains, and the shortest contact between those is Sb–Se at 3.20 Å.", "No moments survive from a start with parallel spins.", "The band gap is indirect, from the zone-boundary point k = (0, 0, 0.5) to the zone-boundary point k = (0.5, 0, 0). The least direct gap lies at a point near k = (0.2, 0, 0.3). Here k is in the reciprocal axes of the conventional cell."]}, "run_times": {"relaxation_and_ground_state": ["The learned potential PET-MAD, first guess at the structure, which DFT may not use (20 atoms): 13 s on 4 vCPUs (Intel Xeon).", "r²SCAN+rVV10 single point, 2 runs (20 atoms): 14 s (24 k-points) and 45 s (18 k-points, spin-polarised) on 4 vCPUs.", "r²SCAN+rVV10 relaxation (20 atoms, 18 k-points, 10 steps): 37 s on 4 vCPUs (AMD EPYC 9R45).", "r²SCAN+rVV10 relaxation (20 atoms, 81 k-points, 2 steps): 3 s on one H100 GPU.", "r²SCAN+rVV10 single point with band energies, 2 runs (20 atoms, 48 k-points): 65 s (bands at 53 k-points) and 86 s (bands at 102 k-points) on 4 vCPUs.", "r²SCAN+rVV10+SOC single point with band energies (20 atoms, 24 k-points, bands at 14 k-points): 4 s on one H100 GPU.", "Together these used 17 vCPU-minutes and 7 s of an H100."]}}